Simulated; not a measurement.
{"formula": "Ag6ZnSb", "space_group": "P-1", "property": "Bader charges", "method": {"name": "r²SCAN, with Bader's analysis of the density", "program": "our DFT code", "known_error": "In our tests on over 100 crystals, our DFT code's and VASP's mean charges of an element differed by 0.01 e in the median, and by about 0.3 e at most, in perchlorates, where our DFT code's match a calculation with all the electrons."}, "notes": ["A Bader charge is not an oxidation state: in a salt it's usually smaller, and in an alloy it also counts how the atoms share the space.", "Our own script averages the atoms' charges, and gives any maximum of the density on a bond between two like atoms of a non-metal or metalloid to those atoms.", "Electrons between the atoms, as in an electride, count as an atom's unless the density has a maximum there.", "The values leave out spin–orbit coupling."], "values": {"mean_charges_e": {"Ag": -0.05, "Zn": 0.32, "Sb": -0.02}, "mean_basin_volumes_Å3": {"Ag": 18.5, "Zn": 15.4, "Sb": 24.2}}, "structure": {"cell": {"a": 4.959, "b": 5.391, "c": 5.685, "alpha": 92.65, "beta": 95.12, "gamma": 96.13}, "sites": [["Ag", "2i", 0.0219, 0.4267, 0.7596], ["Ag", "2i", 0.2467, 0.946, 0.6007], ["Ag", "2i", 0.4651, 0.7483, 0.0282], ["Zn", "1a", 0, 0, 0], ["Sb", "1h", 0.5, 0.5, 0.5]], "relaxed_in": "r²SCAN", "starting_structure": "a calculated one from the Alexandria database"}, "ground_state": {"method": "r²SCAN", "program": "our DFT code", "energy_above_hull_meV_per_atom": 105, "magnetic_order": "none"}, "run_times": {"this_property": ["Our DFT code, r²SCAN single point with Bader charges (8 atoms, 600 k-points): 38 s on 16 vCPUs (Intel Xeon)."]}}